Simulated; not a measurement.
{"formula": "Co2ZrSn", "space_group": "P6_3/mmc", "property": "Bader charges", "method": {"name": "r²SCAN, with Bader's analysis of the density", "program": "our DFT code", "known_error": "In our tests on over 100 crystals, our DFT code's and VASP's mean charges of an element differed by 0.01 e in the median, and by about 0.3 e at most, in perchlorates, where our DFT code's match a calculation with all the electrons."}, "notes": ["A Bader charge is not an oxidation state: in a salt it's usually smaller, and in an alloy it also counts how the atoms share the space.", "Our own script averages the atoms' charges, and gives any maximum of the density on a bond between two like atoms of a non-metal or metalloid to those atoms.", "Electrons between the atoms, as in an electride, count as an atom's unless the density has a maximum there.", "The values leave out spin–orbit coupling.", "The remaining notes are on the crystal's structure and ground state.", "r²SCAN puts the magnetic metals Cr, Fe and Co too low in energy beside many of their compounds, so one that has been made can seem unstable, most of all where that element is among its competing phases.", "r²SCAN can give a metal moments that are too large, or that the real one lacks, and can choose the wrong order."], "caution": "The crystal's structure or ground state is in some doubt; see the notes after the results.", "structure": {"cell": {"a": 4.297, "c": 8.122}, "sites": [["Co", "4f", "1/3", "2/3", 0.6042], ["Zr", "2c", "1/3", "2/3", 0.25], ["Sn", "2a", 0, 0, 0]], "relaxed_in": "r²SCAN", "starting_structure": "a calculated one from the Open Quantum Materials Database"}, "values": {"mean_charges_e": {"Co": -0.68, "Zr": 1.55, "Sn": -0.18}, "mean_basin_volumes_Å3": {"Co": 15.2, "Zr": 14.0, "Sn": 20.6}}, "ground_state": {"method": "r²SCAN", "program": "our DFT code", "energy_above_hull_meV_per_atom": 85, "magnetic_order": "antiferromagnetic"}, "notes_on_the_results": {"notes": ["The remaining notes are on the crystal's structure and ground state.", "The crystal lies 85 meV per atom above another structure of this formula, a measured one (COD 1524615) in space group Fm-3m.", "In its magnetic order, a distortion strains the crystal by up to 0.2%, which is averaged out in the structure that is given."]}, "run_times": {"this_property": ["Our DFT code, r²SCAN single point with Bader charges (16 atoms, 432 k-points, spin-polarised): 1.9 min on 16 vCPUs (Intel Xeon)."]}}